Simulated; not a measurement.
{"formula": "Cs4AmO4", "space_group": "C2/m", "property": "electric field gradients and quadrupole couplings", "method": {"name": "r²SCAN", "program": "dft", "known_error": "In our tests on 74 crystals, none a known magnet or with a U, 83 quadrupole couplings lay typically 10% from the measured ones, but small ones can be far off, and in four salts with nearly degenerate d orbitals Fe's Mössbauer splittings were mostly 1.6 to 3 times too large."}, "notes": ["The gradients are for atoms at rest. Vzz is the tensor's principal value of largest size. A coupling is the size of eQVzz/h, for the isotope's tabulated quadrupole moment Q (Stone, IAEA, INDC(NDS)-0833, 2021). A site's number counts its element's sites in the structure's order.", "Spin–orbit coupling is left out, which can move the gradients at and beside Am. In our tests it moved some heavy elements' by next to nothing, and Bi's in Bi₂Se₃ by over half.", "The gradients are those of the magnetic state, whose order, uneven filling of the orbitals or slight distortion can give a site a gradient or an asymmetry that the structure's symmetry forbids. Where it makes a site's atoms differ, the largest is given. An NQR line leaves out the hyperfine field of that order, which would split it.", "The remaining notes are on the crystal's structure and ground state.", "Nearly all the compounds of Am from which the hull is built are copies of like elements' compounds, so a missing competing phase is likelier than usual.", "A partly filled 5f shell has several states in r²SCAN, and a calculation can end in one that is up to 0.1 eV per atom above the lowest, with another gap and another ranking of the magnetic orders. In our tests against measurement, r²SCAN bound trivalent americium too weakly, by about 0.8 eV for each Am atom, and tetravalent by 0.4. So it can make americium divalent where it really isn't.", "r²SCAN puts the filled 5f levels of americium too high and the empty ones too low, so the real gap may be much wider than r²SCAN's, as it was by 1.5 to 2 eV in our tests of three dioxides.", "r²SCAN can choose the wrong magnetic order, or give one to a crystal that really has none."], "caution": "The crystal's structure or ground state is in some doubt; see the notes after the results.", "values": {"sites": {"Cs1": {"Vzz_1e21_V_per_m2": -16.6, "asymmetry": 0.71, "isotope": "133Cs", "quadrupole_coupling_size_MHz": 1.38, "highest_NQR_line_MHz": 0.279}, "Cs2": {"Vzz_1e21_V_per_m2": -10.7, "asymmetry": 0.47, "isotope": "133Cs", "quadrupole_coupling_size_MHz": 0.89, "highest_NQR_line_MHz": 0.186}, "Am": {"Vzz_1e21_V_per_m2": null}, "O1": {"Vzz_1e21_V_per_m2": 3.5, "asymmetry": 0.68, "Vzz_axis": "towards a neighbouring Am", "isotope": "17O", "quadrupole_coupling_size_MHz": 2.17, "highest_NQR_line_MHz": 0.604}, "O2": {"Vzz_1e21_V_per_m2": -2.47, "asymmetry": 0.11, "Vzz_axis": "at 89° to its shortest bond (to Am)", "isotope": "17O", "quadrupole_coupling_size_MHz": 1.53, "highest_NQR_line_MHz": 0.458}}}, "structure": {"cell": {"a": 13.779, "b": 3.767, "c": 10.141, "beta": 121.23}, "sites": [["Cs", "4i", 0.2089, 0, 0.8093], ["Cs", "4i", 0.403, 0, 0.6201], ["Am", "2a", 0, 0, 0], ["O", "4i", 0.1483, 0, 0.2297], ["O", "4i", 0.4301, 0, 0.0661]], "relaxed_in": "r²SCAN", "starting_structure": "a guess, made by putting other elements into another crystal's structure, with its cell estimated from like compounds, by learned potentials and a fit to DFT's volumes"}, "ground_state": {"method": "r²SCAN", "program": "dft", "energy_above_hull_meV_per_atom": 0, "magnetic_order": "ferromagnetic", "kind_of_order_is_decided_in_this_method": false}, "notes_on_the_results": {"notes": ["In 10²¹ V/m², Vzz comes out as +58.4 (asymmetry 0.08) at Am. That isn't given as a value, since the f shell may be partly filled, and this calculation can't be relied on for which of its orbitals are filled.", "By Löwdin's projections, O1's p orbital along the axis of Vzz holds 1.55 electrons, and the two across it 1.64 each on average; O2's p orbital along the axis of Vzz holds 1.64 electrons, and the two across it 1.60 each on average. These counts move charge from anions to cations, so they compare only between sites with like neighbours, and to about 0.03 electron. In our tests an imbalance of under 0.2 electron followed the gradient poorly.", "The remaining notes are on the crystal's structure and ground state.", "The ground state's moments on americium are the spins alone, without the orbital moments that spin–orbit coupling brings. The real moments on americium, and their order, may be quite different, or they may vanish.", "The magnetic order is undecided, since the lowest states are too close to rank with confidence."]}, "run_times": {"this_property": ["r²SCAN single point with electric field gradients (9 atoms, 240 k-points, spin-polarised): 9 s on 16 vCPUs (AMD EPYC).", "r²SCAN single point (9 atoms, 240 k-points, spin-polarised): 38 s on 16 vCPUs (Intel Xeon).", "Together these used 13 vCPU-minutes."]}}